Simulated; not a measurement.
{"formula": "CaAl2O(BO3)2", "space_group": "R-3c", "property": "point defect", "of": {"defect": "Si on B's site"}, "method": {"name": "r²SCAN supercell at one k-point, searched from several starting structures in PBEsol, corrected for its size, and set against HSE06's band edges", "program": "VASP 6.6.1, with our DFT code for the band edges and the permittivity, and pydefect 0.10.1 for the correction"}, "notes": ["Charges from +1 to −1 were calculated, in a supercell of 96 atoms whose images lie 9.6 Å apart. There, at one mean-value k-point, away from Γ, VASP relaxed eleven defect structures with PBEsol, and then, with r²SCAN, the best at each charge that the defect held. A relaxation stops, often at its first step in the second functional, once it is predicted to gain under 4 meV more in the first or 8 meV in the second, and that gain is counted. One that runs out of steps may have up to 50 meV left. The size correction (after Kumagai and Oba) uses a static permittivity of 4.1 to 6.3 by axis.", "The remaining notes are on the crystal's structure and ground state.", "The gap in r²SCAN is typically 20 to 30% too narrow, by our tests."], "caution": "Some of these results are doubtful; see the notes after them.", "values": {"host_band_gap_eV": 6.59, "stable_charges": [1, 0, -1], "transition_levels": [{"charges": "+1/0", "above_valence_band_eV": 3.17, "below_conduction_band_eV": 3.41}, {"charges": "0/-1", "above_valence_band_eV": 4.77, "below_conduction_band_eV": 1.82}], "formation_energy_with_fermi_level_at_valence_band_top_eV": {"+1": -1.0, "0": 2.17, "-1": 6.94}, "formation_energy_with_fermi_level_in_mid_gap_eV": 2.17, "growth_for_these_energies": {"favours_the_defect": "most", "chemical_potentials_from_elements_at_0_K_eV": {"Si": -0.68, "B": -0.15}, "in_equilibrium_with": ["the phases into which the crystal would decompose, in its place", "solid Al₂O₃ from the Materials Project", "solid CaB₂O₄ from the Materials Project", "solid B₆O from the Materials Project", "solid CaAlB₃O₇ from the Materials Project", "solid Ca₃Al₂Si₃O₁₂ from the Materials Project"]}, "unpaired_electrons": {"+1": 0, "0": 1, "-1": 0}, "capture_of_a_carrier": {"charge_before": 1, "captures": "electron", "zero_phonon_line_eV": 3.41, "relaxation_energy_eV": 2.53, "mean_phonon_energy_meV": 50, "huang_rhys_factor": 50.6, "classical_barrier_to_nonradiative_capture_eV": 0.08, "emission_peak_if_radiative_eV": null, "emission_width_at_300_K_eV": null}}, "structure": {"cell": {"a": 4.821, "c": 46.675}, "sites": [["Ca", "6b", 0, 0, 0], ["Al", "12c", 0, 0, 0.2141], ["B", "12c", 0, 0, 0.1343], ["O", "6a", 0, 0, 0.25], ["O", "36f", 0.0316, 0.4032, 0.0314]], "relaxed_in": "r²SCAN", "starting_structure": "a calculated one from the Materials Project"}, "ground_state": {"method": "r²SCAN", "program": "our DFT code", "energy_above_hull_meV_per_atom": 20, "magnetic_order": "none"}, "notes_on_the_results": {"notes": ["Aligned by the mean electrostatic potential, HSE06's valence-band top lies 0.81 eV below r²SCAN's, and its conduction-band bottom 0.31 eV above r²SCAN's, whose gap is 5.47 eV with the supercell's settings. Unless it is said below, a deep level stays put while those edges move, so its depth changes by that edge's shift.", "At a charge of +1, it has 3 O at 1.55 Å, where B had 3 O at 1.37 Å. At a charge of 0, with one unpaired electron and 54% of the atoms' spin on one Si, it has 3 O at 1.62 Å, where B had 3 O at 1.37 Å, and lies 0.6 Å off the site. At a charge of −1, it has 3 O at 1.71 Å, where B had 3 O at 1.37 Å, and lies 0.9 Å off the site.", "These energies put the crystal 20 meV per atom above its competing phases of other formulas, which is within the functional's error, so it is taken as level with them, which narrows the chemical potentials' range or fixes them.", "At a charge of +1 the defect can capture an electron from the conduction-band bottom, which frees 3.41 eV. The atoms then move, by 4.7 amu^½ Å in mass-weighted distance, and give 2.53 eV to phonons, so the emission peaks at 0.89 eV. Of that relaxation, 0.38 eV is the correction for the cell's size, mostly for the ions' polarisation beyond it. The motion and its forces are only those within the cell. By the forces that set off that motion, the phonons' mean energy is 50 meV, and so the Huang–Rhys factor is 51. That makes the band 0.84 eV wide at half its height in the cold, and 0.97 eV at 300 K. The two states' parabolas cross 0.08 eV up, which is the classical barrier to capture without light. Any error in HSE06's gap passes into these energies. Stiff modes rule the phonons' mean energy, so the Huang–Rhys factor is a lower bound. By these energies so much of what the capture frees goes to phonons that it would hardly give light, so its peak and width are only for information. The electron is taken from its band's edge, though by this method it first traps itself in this crystal, by 0.39 eV, which would lower the zero-phonon line by as much. In our tests in GaN, this method's emission peaks were 0.15 to 0.9 eV too low.", "O₂ is taken as no richer than at 1000 K and 1 bar, and all else is at 0 K. With the Fermi level less than 1.00 eV above the valence-band top its energy is below zero, so it would form until it had pushed the Fermi level back. The supercell's shape and volume were held, and the strain around this Si reaches its images, so the formation energies may be too high or too low.", "Only the nearest neighbours are listed, so longer bonds may be left out. HSE06 often makes so wide a gap too narrow, by a few tenths of an eV or, in the widest, by over 2 eV, so levels may lie further from one edge or both than is given, and one just inside the true gap may be missed. The edges' error also passes into the formation energies of charged states, and of those with a shallow or localised carrier."], "on_the_method": {"known_error": "Twenty donors' levels were 0.15 eV from measured ones on average, but the seven deeper than 0.1 eV were 0.4 off and the worst 1.4; formation energies were 0.5 eV off for Schottky and Frenkel pairs, nearly all in halides, and a like calculation of neutral oxygen vacancies was 0.8 eV off."}}, "run_times": {"this_property": ["Our DFT code, r²SCAN single point (24 atoms, 49 k-points): 8 s on 4 vCPUs (Intel Xeon 6975P-C).", "Our DFT code, HSE06 single point (24 atoms, 16 k-points): 17 s on 16 vCPUs (AMD EPYC).", "Our DFT code, r²SCAN single point with band energies (24 atoms, 100 k-points, bands at 4 k-points): 10 s on 4 vCPUs (AMD EPYC).", "Our DFT code, r²SCAN DFPT Γ-point phonons, permittivity and Born charges with their ground state (24 atoms, 49 k-points, further k-points of its own for the field's response): 34 s on 16 vCPUs (AMD EPYC).", "pydefect, finite-size charge corrections, 11 runs: 2 to 4 s each on 4 vCPUs, summing to 33 s.", "Its runs, timed or not, include those on the perfect crystal, and any on an element, but not those behind its hull of competing phases."]}}